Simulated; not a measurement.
{"material": "amorphous B₅₇Si₄₃ oxide", "nominal_atomic_percent": {"B": 20.99, "O": 63.17, "Si": 15.84}, "how_its_cells_were_made": "The learned potential PET-MAD-S 1.6 cooled 6 melts of about 101 atoms (starting temperature 3800 to 4500 K) at 110 to 120 K/ps, with its pressure corrected to DFT's, to 45% of their starting temperature, and then to 300 K in a few ps. VASP, in r²SCAN+rVV10 without spin, then relaxed each glass's atoms and volume at 0 K. Springs kept the hot anions from pairing. So fast a quench leaves more disorder than a real glass has, and the composition may really crystallise or unmix.", "cell": "Number 5 of 6. One cell's values scatter about the glass's.", "atoms_in_the_cell": {"B": 22, "O": 65, "Si": 16}, "structure": {"method": "A learned potential's quench, last relaxed in r²SCAN+rVV10 by our DFT code.", "cubic_cell_side_angstrom": 11.245, "positions_angstrom": {"B": [[5.46, 11.18, 2.74], [1.03, 0.24, 4.99], [5.23, 5.32, 8.54], [3.28, 6.47, 3.35], [2.17, 3.21, 0.27], [1.69, 10.49, 2.78], [9.17, 2.92, 5.53], [6.09, 4.15, 1.81], [4.54, 0.97, 7.15], [8.04, 4.6, 7.0], [8.18, 1.3, 9.73], [5.84, 8.44, 5.62], [4.76, 10.59, 6.39], [6.43, 6.11, 5.88], [0.42, 10.98, 0.68], [9.06, 10.73, 8.15], [8.95, 0.47, 5.85], [0.72, 9.07, 5.53], [10.53, 8.18, 3.6], [3.68, 7.96, 11.14], [3.88, 7.46, 8.89], [0.25, 3.56, 9.96]], "O": [[9.64, 9.71, 8.85], [0.63, 8.37, 9.1], [7.33, 4.34, 2.42], [3.4, 5.4, 4.18], [9.56, 5.88, 1.17], [9.22, 10.76, 6.79], [1.47, 3.46, 3.84], [2.73, 9.73, 3.24], [3.92, 3.0, 3.1], [1.01, 10.38, 5.81], [8.24, 0.4, 8.72], [3.89, 8.43, 9.88], [5.42, 11.17, 7.48], [0.54, 4.06, 6.14], [10.65, 8.0, 2.26], [2.86, 7.39, 7.99], [1.31, 10.33, 1.48], [10.69, 4.4, 10.64], [0.05, 3.46, 8.61], [0.67, 5.97, 7.97], [8.75, 1.79, 6.18], [7.16, 2.21, 9.73], [3.43, 3.3, 5.61], [7.24, 5.72, 6.91], [9.98, 8.13, 10.95], [7.25, 7.15, 2.83], [8.1, 9.64, 2.73], [5.63, 3.03, 1.19], [5.9, 4.55, 9.44], [1.29, 2.88, 10.53], [4.82, 4.75, 7.35], [2.46, 4.01, 7.97], [8.66, 4.14, 5.88], [1.12, 0.17, 3.62], [4.39, 2.17, 7.73], [9.36, 7.91, 4.26], [0.34, 8.72, 4.26], [3.85, 8.75, 0.98], [6.99, 8.77, 4.96], [3.27, 6.65, 0.01], [11.16, 0.95, 1.06], [2.24, 6.52, 2.46], [4.94, 6.59, 8.89], [6.43, 5.46, 4.68], [9.17, 1.35, 10.68], [0.86, 1.47, 5.56], [5.28, 9.83, 2.86], [3.09, 2.27, 0.65], [5.34, 5.3, 2.12], [0.86, 8.1, 6.46], [6.56, 0.49, 3.34], [8.73, 0.78, 1.97], [9.67, 3.14, 1.35], [8.22, 4.03, 8.22], [3.88, 0.39, 6.04], [4.58, 0.69, 2.03], [4.15, 7.54, 3.41], [4.88, 9.39, 5.84], [2.2, 4.44, 0.86], [8.9, 0.08, 4.55], [0.07, 10.4, 10.74], [10.14, 2.88, 4.55], [0.71, 6.64, 0.41], [5.63, 7.2, 6.09], [8.07, 4.41, 10.85]], "Si": [[7.32, 3.8, 9.56], [3.03, 3.82, 4.14], [9.67, 1.57, 0.95], [8.09, 11.2, 3.17], [2.1, 6.04, 0.93], [0.93, 4.41, 7.65], [3.76, 3.55, 7.15], [10.51, 7.17, 0.89], [4.29, 2.25, 1.73], [9.46, 4.45, 0.43], [0.45, 2.93, 4.98], [6.62, 5.7, 3.1], [10.71, 9.15, 9.91], [1.25, 7.49, 7.9], [7.91, 8.36, 3.69], [3.96, 8.94, 2.58]]}}, "density": {"method": "The volume that VASP's r²SCAN+rVV10 gave after the learned potential's quench.", "known_error": "It was 4% from the measured density (root mean square) in 45 oxide glasses and dense films.", "g_per_cm3": 2.02}, "thermal_conductivity": {"method": "Calculated by the harmonic theory of Allen and Feldman, in r²SCAN+rVV10 without spin, by our plane-wave PAW DFT code. That relaxed the cell's atoms again at its volume, to 0.003 eV/Å, and found its force constants by perturbation theory, at 500 eV and Γ. They were interpolated to 4×4×4 wavevectors, with the long-ranged forces of the Born charges. A mode's diffusivity sums its couplings to the others by the heat flux, and we gave that sum's delta function a Gaussian's standard deviation of 1.8 meV, which is four spacings of the lower half of the modes. The modes have Bose–Einstein statistics, and the structure is frozen at every temperature. Anharmonicity, the long free paths of sound waves, any electrons' heat and a film's interfaces are left out.", "known_error": "It usually reads low, and it failed its check on films. For about 55 bulk oxide glasses at room temperature, it gave a median 0.8 of the measured value, and 0.65 to 1.1 for eight in ten. About a quarter of those were measured as diffusivities, which we multiplied by our own heat capacities. For 19 oxide and nitride films the median was 0.8 too, but that range was 0.5 to 1.6, and it predicted the changes between one laboratory's films no better than assuming none. In–Zn and In–Ga–Zn oxides read 0.45 to 0.75, and no oxide of Hf or Zr could be checked. Other temperatures are nearly unchecked, and the cold values can be much lower still, as Si₃N₄'s was at 100 K.", "cautions": ["Some of these results are doubtful; see the notes after them."], "at_300_k_w_per_m_k": 0.737, "along_x_y_and_z_at_300_k_w_per_m_k": [0.597, 0.923, 0.69], "by_temperature_w_per_m_k": {"100 K": 0.367, "150 K": 0.497, "200 K": 0.596, "250 K": 0.674, "300 K": 0.737, "400 K": 0.832, "500 K": 0.9, "600 K": 0.948}, "notes_on_the_results": {"cautions": ["In this cell, some interpolated modes away from Γ are imaginary, and are left out."]}}, "dielectric_response": {"method": "Perturbation theory in r²SCAN+rVV10 by our DFT code, on a shifted 2×2×2 mesh, with the ions' part from the harmonic modes at Γ. One soft mode can dominate that part in a cell.", "known_error": "These weren't themselves checked against measurements. In 356 oxide cells both constants were a median 2% above those of a method in VASP, whose static constant erred by about 25% against measured oxides. That one was 1.6 to 1.8 times too high for five of nine films with much La or Zr, and only 0.4 to 0.6 of the four highest measured constants, those of Nb₂O₅, SrTa₂O₆, LaLuO₃ and a bismuth borate.", "electronic_dielectric_constant": 2.14, "static_dielectric_constant": 3.52, "mean_born_charges_e": {"B": 2.22, "O": -1.56, "Si": 3.27}}, "run_times": ["r²SCAN+rVV10 relaxation, perturbation theory with a field and Allen–Feldman sums in our DFT code (103 atoms): 397 s on 16 vCPUs (AMD EPYC)."]}